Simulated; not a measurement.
{"formula": "Hf5Sn2", "space_group": "Cmcm", "property": "optical response and colour of a metal", "method": {"name": "r²SCAN", "program": "dft", "known_error": "In our tests on 21 metals, its reflectance near 633 nm missed the measured one by 4 percentage points in the median, but by 19 to 28 in copper, TiN and AuAl₂, and in an earlier test by 38 in VN."}, "notes": ["The spectrum is that of independent particles, without local fields or spin–orbit coupling. The free electrons' damping isn't calculated, but taken as 0.1 eV. The transitions between bands are smeared by 0.1 eV, and their lifetimes, which would smooth peaks and dips, are left out.", "A reflectance is a flat surface's at normal incidence, and the colour is that of its mirror reflection in daylight. They and ε are means over polarisations. The film is free-standing and has that mean ε, and the sunlight is AM1.5G. The sphere is far smaller than the wavelength, and a value for a range is a mean over photon energy.", "The lowest plasmon is taken as the first energy at which ε₁ rises through zero with an ε₂ under 2, or under 5 if that zero is sharp. The strongest peak of energy loss can lie far higher. Over 8 eV ε₁ often grazes zero, so the plasmon can be many eV wide, and another zero could have counted. Its energy hasn't been tested against measurement."], "structure": {"cell": {"a": 4.19, "b": 35.942, "c": 4.166}, "sites": [["Hf", "4c", 0, 0.0309, 0.25], ["Hf", "4c", 0, 0.2498, 0.25], ["Hf", "4c", 0, 0.4673, 0.25], ["Hf", "4c", 0, 0.6088, 0.25], ["Hf", "4c", 0, 0.8239, 0.25], ["Sn", "4c", 0, 0.6894, 0.25], ["Sn", "4c", 0, 0.9054, 0.25]], "relaxed_in": "r²SCAN", "starting_structure": "a calculated one from the Alexandria database"}, "values": {"unscreened_plasma_energy_of_free_electrons_eV": 2.96, "least_unscreened_plasma_energy_over_polarisations_eV": 1.49, "polarisation_of_plasmon_and_onset": "along c", "lowest_plasmon_eV": 16.32, "interband_onset_eV": null, "reflectance_percent": {"450 nm": 47, "550 nm": 51, "633 nm": 52, "650 nm": 53}, "permittivity_at_633_nm": {"ε1": 1.2, "ε2": 21}, "interband_ε2": {"0.5 eV": 53, "0.75 eV": 41, "1 eV": 32, "1.25 eV": 23, "1.5 eV": 22, "2 eV": 20, "3 eV": 12, "5 eV": 10}, "colour_CIELAB": {"L*": 77, "a*": -1, "b*": 3, "C*": 3}, "sunlight_absorbed_by_an_opaque_piece_percent": 46, "daylight_through_a_10_nm_film_percent": 25, "width_of_hyperbolic_range_eV": 0.0, "absorption_of_a_small_sphere_in_water_um2_per_um3": {"400 to 700 nm": 16, "700 to 1350 nm": 5.6}, "mean_interband_ε2_from_800_to_2500_nm": 33}, "ground_state": {"method": "r²SCAN", "program": "dft", "energy_above_hull_meV_per_atom": 39, "magnetic_order": "none"}, "notes_on_the_results": {"notes": ["The free electrons' plasma energy is 2.96 eV (3.4 along a, 1.5 along b and 3.6 along c). The plasmon is given for light polarised along c, where the crystal conducts best. That polarisation's ε₁ first rises through zero at 1.30 eV, but with an ε₂ of 19 that is too damped to count as a plasmon. The lowest zero that is sharp, or has little loss, is the plasmon at 16.32 eV.", "For light polarised along c, the ε₂ of the transitions between bands is already over 1 at 0.3 eV, the lowest energy that is looked at, so no onset is given. A clear window, in which it stays under 1 just above the plasmon, is looked for only where the plasmon lies under 5 eV.", "At 633 nm, by axis, ε is 2.1 + 17i along a, −1.3 + 29i along b and 2.7 + 16i along c. Depending on the polarisation, it reflects 50% along a, 60% along b and 47% along c, a contrast of 13 points.", "The absorption of a small sphere of it in water has no strong, clear peak between 0.5 and 5 eV, but rises to 43 μm² per μm³ by 5 eV. The sphere's plasmon needs ε₁ near −3.5 and a small ε₂.", "From 4.60 eV to 6.20 eV, ε₁ is negative for one polarisation and positive for another, and that is the widest of several such stretches. But to count as hyperbolic it has to be larger in size than ε₂ in both, and no such range is 0.05 eV wide. Within that stretch it comes nearest at 5.82 eV, where ε is −3.4 + 9.0i along a, 4.2 + 11i along b and −3.1 + 9.1i along c."]}, "run_times": {"this_property": ["r²SCAN single point with independent-particle optics (14 atoms, 216 k-points, 108-point k-mesh for the optics, 300 bands, k·p interpolation between the k-points): 3.9 min on 4 vCPUs (AMD EPYC 9R45)."]}}